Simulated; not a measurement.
{"formula": "Cu10Zn2Sb4S13", "space_group": "I-42m", "property": "effective masses", "method": {"name": "r²SCAN without spin–orbit coupling or phonons, as the bare bands' conductivity masses, averaged over each edge's carriers at 300 K", "program": "The DFT code and BoltzTraP2 26.3.1"}, "notes": ["A carrier's mass is the harmonic mean over directions.", "The distance to the next band is the least at one k-point, among the states within 0.1 eV of the edge.", "Spin–orbit coupling on its heavy atoms can change the masses markedly.", "Spin–orbit coupling splits a degenerate valence top, and can make the holes' density-of-states mass lighter.", "Coordinates of k are in the reciprocal axes of the conventional cell.", "The remaining notes are on the crystal's structure and ground state.", "r²SCAN puts Cu's and Ag's filled d levels too high, so such a compound's gap is typically 0.6 to 1.1 eV too narrow, and can close."], "caution": "Some of these results are doubtful; see the notes after them.", "values": {"electron_mass_mₑ": 0.77, "electron_masses_by_direction_mₑ": {"in the ab plane": 0.68, "along c": 1.1}, "electron_density_of_states_mass_mₑ": 1.1, "effective_density_of_conduction_states_at_300_K_per_cm3": 2.8e+19, "conduction_bottom_at": "near k = (0, 0, 0.7)", "distance_to_the_next_conduction_band_eV": 0.68, "hole_mass_mₑ": 2.1, "hole_masses_by_direction_mₑ": {"in the ab plane": 1.8, "along c": 3.2}, "hole_density_of_states_mass_mₑ": 4.4, "effective_density_of_valence_states_at_300_K_per_cm3": 2.3e+20, "valence_top_at": "Γ", "distance_to_the_next_valence_band_eV": 0.0}, "structure": {"cell": {"a": 10.347, "c": 10.43}, "sites": [["Cu", "4d", 0, 0.5, 0.25], ["Cu", "8f", 0.2224, 0, 0], ["Cu", "8g", 0.2554, 0, 0.5], ["Zn", "4e", 0, 0, 0.2279], ["Sb", "8i", 0.2301, 0.2301, 0.2373], ["S", "2a", 0, 0, 0], ["S", "8i", 0.119, 0.119, 0.6301], ["S", "16j", 0.1134, 0.364, 0.8843]], "relaxed_in": "r²SCAN", "starting_structure": "a calculated one from the Materials Project"}, "ground_state": {"method": "r²SCAN", "program": "dft", "energy_above_hull_meV_per_atom": 57, "magnetic_order": "none"}, "notes_on_the_results": {"notes": ["Three bands meet at the valence top, to within 5 meV.", "The gap of these bands, 0.72 eV, is well under HSE06's with spin–orbit coupling, 1.50, so their edges may be other states than the real ones, or have other shapes."], "on_the_method": {"known_error": "These bands' gap is far from HSE06's, which our tests don't cover, and a light band's mass can then be off by a factor of two or more."}}, "run_times": {"this_property": ["r²SCAN single point with band energies, 5 runs (29 atoms, 45 k-points): from 12 s (bands at 17 k-points) to 7.0 min (bands at 320 k-points) on 16 vCPUs, summing to 13 min.", "BoltzTraP2, band interpolation and Boltzmann transport (29 atoms, 7 bands, 332 irreducible k-points): 4 s on 4 vCPUs (AMD EPYC).", "Together these used 3.4 vCPU-hours."]}}